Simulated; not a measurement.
{"formula": "Ag6Mo10O33", "space_group": "P-1", "property": "the electronic and static permittivities, Born charges and optical vibrations at Γ", "method": {"name": "the dielectric response, starting from the crystal as relaxed in HSE06", "program": "our DFT code", "run_in": "HSE06", "as_run": ["Our DFT code calculated the response to a field and the vibrations at Γ by perturbation theory in HSE06, for the relaxed crystal. The force constants come from a coarser k-mesh than usual, and are corrected by the change that r²SCAN shows between the two."], "by_quantity": ["birefringence: HSE06, of the electrons alone, at long wavelengths; in size", "refractive index: HSE06, of the electrons alone, at long wavelengths"], "in_general": "Perturbation theory gives the electronic permittivity and, except in most magnets, the Born charges. Where it can't take the ground state's functional, another stands in. Harmonic vibrations give the ions' part. Against measurements, r²SCAN's electronic permittivity was typically 5% off (HSE06's 2%), at worst 31% high or 66% low, and the top frequency 3%. Across 120 crystals, r²SCAN's static permittivity was typically 4% off below 20, and 21% above. Our DFT code gives the electrons' response and force constants. A repeat uses VASP. Our own scripts take slopes where runs give only forces or Berry phases, impose symmetry and sum rules, find the modes, and apply Gonze and Lee's formulas."}, "notes": ["Our DFT code calculated the response to a field and the vibrations at Γ by perturbation theory in HSE06, for the relaxed crystal. The force constants come from a coarser k-mesh than usual, and are corrected by the change that r²SCAN shows between the two."], "values": {"electronic_permittivity": 3.91, "static_permittivity": 16.1, "refractive_index": 1.977, "birefringence": 0.139, "lowest_optical_vibration_at_Γ_in_cm⁻¹": 21, "highest_vibration_at_Γ_without_the_longitudinal_shift_in_cm⁻¹": 1030, "highest_vibration_at_Γ_with_the_longitudinal_shift_in_cm⁻¹": 1038}, "structure": {"cell": {"a": 7.542, "b": 8.53, "c": 11.592, "alpha": 87.88, "beta": 76.45, "gamma": 76.84}, "sites": [["Ag", "2i", 0.2388, 0.4174, 0.2396], ["Ag", "2i", 0.3519, 0.0047, 0.2492], ["Ag", "2i", 0.3071, 0.5485, 0.7625], ["Mo", "2i", 0.0628, 0.7774, 0.4914], ["Mo", "2i", 0.1643, 0.201, 0.9752], ["Mo", "2i", 0.1806, 0.0025, 0.6787], ["Mo", "2i", 0.2687, 0.8181, 0.9806], ["Mo", "2i", 0.4423, 0.2167, 0.5059], ["O", "1a", 0, 0, 0], ["O", "2i", 0.0327, -0.0033, 0.3807], ["O", "2i", 0.0199, 0.6586, 0.6108], ["O", "2i", 0.1107, 0.1586, 0.7779], ["O", "2i", 0.0884, 0.6917, 0.0015], ["O", "2i", 0.1984, 0.2088, 0.116], ["O", "2i", 0.1609, 0.6495, 0.3746], ["O", "2i", 0.1956, 0.1682, 0.5262], ["O", "2i", 0.2, 0.8351, 0.7661], ["O", "2i", 0.2682, 0.3422, 0.8997], ["O", "2i", 0.2871, 0.8335, 0.5145], ["O", "2i", 0.3083, 0.822, 0.118], ["O", "2i", 0.3423, 0.0087, 0.9168], ["O", "2i", 0.395, 0.3538, 0.6165], ["O", "2i", 0.4275, 0.3271, 0.3818], ["O", "2i", 0.4431, 0.0063, 0.6179], ["O", "2i", 0.4534, 0.6789, 0.9004]], "relaxed_in": "HSE06", "starting_structure": "a calculated one from the Materials Project"}, "notes_on_the_results": {"notes": ["Electronic permittivity ε∞, with the ions held: principal values of 3.60, 3.98 and 4.15, with a mean of 3.91. Well below the gap and above the vibrations, the mean gives a refractive index of 1.977, and the birefringence is 0.139.", "Born charges in e, as means over directions, with their range over an element's sites: Ag +1.40 to +1.56, Mo +4.71 to +5.54, O −2.75 to −1.36.", "Static permittivity, with the ions free and the cell held: principal values of 9.05, 14.0 and 25.2, with a mean of 16.1. Of the 12.2 that the ions add to the mean, 1.61 comes from the vibration at 63 cm⁻¹ (kinetic energy 64% Ag, 20% Mo and 16% O) and 1.20 from that at 197 cm⁻¹ (68% O and 32% Mo). The lowest vibration that adds 0.1 or more is at 23 cm⁻¹ (89% Ag), and adds 0.65. The polar vibrations' mean frequency, weighted by what each adds and taken over inverse squares, is 63 cm⁻¹.", "Optical vibrations at Γ, without the longitudinal shift, run from 21 to 1030 cm⁻¹, and number 144. The lowest one's kinetic energy is 98% Ag, and the highest one's 89% O and 11% Mo. With the field that a long polar wave brings, the highest frequency in any direction is 1038 cm⁻¹."]}, "run_times": {"this_calculation": ["Our DFT code, HSE06 DFPT Γ-point phonons with their ground state (49 atoms, 6 k-points): 46 min on 32 vCPUs (AMD EPYC).", "Our DFT code, r²SCAN DFPT Γ-point phonons with their ground state, 2 runs (49 atoms): 7.2 min (6 k-points) and 8.9 min (24 k-points) on 16 vCPUs (AMD EPYC).", "Our DFT code, HSE06 single point (49 atoms, 8 k-points): 72 s on 16 vCPUs (AMD EPYC).", "Our DFT code, HSE06 DFPT permittivity and Born charges with their ground state (49 atoms, 8 k-points): 46 min on 32 vCPUs (Intel Xeon).", "Together these used 54 vCPU-hours."]}}